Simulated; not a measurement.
{"formula": "Ca2Zr3O8", "space_group": "C2/m", "property": "point defect", "of": {"defect": "N on O's site", "site": ["O", "4i", 0.1017, 0, 0.4138]}, "method": {"name": "HSE06 supercell at one k-point, with the atoms held where r²SCAN left them after a search in PBEsol, and corrected for its size", "program": "VASP 6.6.1, with our DFT code for the band gap and the permittivities, and pydefect 0.10.1 for the correction"}, "notes": ["Each charge's spin was chosen at a k-point that splits degenerate levels, and in PBEsol unless another came close there, so a higher one may be the true one. Only the nearest neighbours are listed, so longer bonds may be left out.", "The remaining notes are on the crystal's structure and ground state.", "The gap in r²SCAN is typically 20 to 30% too narrow, by our tests."], "caution": "Some of these results are doubtful; see the notes after them.", "values": {"host_band_gap_eV": 5.39, "stable_charges": [3, 2, 1, 0, -1], "transition_levels": [{"charges": "+3/+2", "above_valence_band_eV": 0.44, "below_conduction_band_eV": 4.95}, {"charges": "+2/+1", "above_valence_band_eV": 1.22, "below_conduction_band_eV": 4.18}, {"charges": "+1/0", "above_valence_band_eV": 1.27, "below_conduction_band_eV": 4.13}, {"charges": "0/-1", "above_valence_band_eV": 2.07, "below_conduction_band_eV": 3.32}]}, "structure": {"cell": {"a": 11.301, "b": 6.514, "c": 5.422, "beta": 111.2}, "sites": [["Ca", "4i", 0.2799, 0, 0.849], ["Zr", "2a", 0, 0, 0], ["Zr", "4h", 0, 0.2639, 0.5], ["O", "4i", 0.1017, 0, 0.4138], ["O", "4i", 0.3968, 0, 0.5687], ["O", "8j", 0.1109, 0.2185, 0.8974]], "relaxed_in": "r²SCAN", "starting_structure": "a calculated one from the Open Quantum Materials Database"}, "ground_state": {"method": "r²SCAN", "program": "our DFT code", "energy_above_hull_meV_per_atom": 59, "magnetic_order": "none"}, "notes_on_the_results": {"notes": ["Charges from +3 to −1 were calculated, in a supercell of 65 atoms whose images lie 9.7 Å apart. There, at one mean-value k-point, away from Γ, VASP relaxed 23 defect structures with PBEsol, and then, with r²SCAN, the best at each charge that the defect held. A relaxation stops, often at its first step in the second functional, once it is predicted to gain under 4 meV more in the first or 8 meV in the second, and that gain is counted. One that runs out of steps may have up to 50 meV left. The size correction (after Kumagai and Oba) uses a static permittivity of 10.7 to 19.2 by axis. Of three sites it is on the one that is lowest at a charge of −1, by 0.29 and 0.35 eV in PBEsol. Its other charges were started only there, and on another site its levels may differ.", "VASP then ran HSE06 on five of the defect's structures and on the perfect cell, with the atoms held. Those are the states that were stable in r²SCAN or might become so, and the hybrid hasn't tested any other charge. The valence-band top is the perfect cell's highest level, moved by r²SCAN's step from its k-point to the true top, and the gap of 5.4 eV is HSE06's by our DFT code.", "As the Fermi level rises through the gap, the defect's charge goes from +3 to +2, then +1, then 0, then −1. (+3/+2) lies 0.44 eV above the valence-band top and 4.95 eV below the conduction-band bottom. (+2/+1) lies 1.22 eV above the valence-band top and 4.18 eV below the conduction-band bottom. (+1/0) lies 1.27 eV above the valence-band top and 4.13 eV below the conduction-band bottom. (0/−1) lies 2.07 eV above the valence-band top and 3.32 eV below the conduction-band bottom.", "Counting from the valence-band top, the study from r²SCAN's energies, in the same gap, has (+3/+2) at 0.53 eV; (+2/+1) at 0.96 eV; (+1/0) at 1.29 eV; (0/−1) at 2.08 eV.", "At a charge of −1, it has 3 Zr at 2.06 to 2.14 Å and 1 Ca at 2.47 Å, where O had 3 Zr at 2.12 to 2.21 Å and 1 Ca at 2.49 Å. At a charge of 0, with one unpaired electron and 77% of the atoms' spin on one N, it has 3 Zr at 2.20 to 2.27 Å and 1 Ca at 2.50 Å, where O had 3 Zr at 2.12 to 2.21 Å and 1 Ca at 2.49 Å. At a charge of +1, with two unpaired electrons and 75% of the atoms' spin on one N, it has 3 Zr at 2.33 to 2.42 Å, 1 Ca at 2.54 Å and 2 O at 2.80 Å, where O had 3 Zr at 2.12 to 2.21 Å, 1 Ca at 2.49 Å and 2 O at 2.78 Å. At a charge of +2, with one unpaired electron and 64% of the atoms' spin on one N, it has 1 O at 1.43 Å and 2 Zr at 2.17 Å, where O had 3 Zr at 2.12 to 2.21 Å and 1 Ca at 2.49 Å (of which 1 Ca is now 2.81 Å away and 1 Zr is now 2.46 Å away), and lies 0.8 Å off the site. At a charge of +3, it has 1 O at 1.32 Å and 2 Zr at 2.13 Å, where O had 3 Zr at 2.12 to 2.21 Å and 1 Ca at 2.49 Å (of which 1 Ca is now 3.20 Å away and 1 Zr is now 2.79 Å away), and lies 1.4 Å off the site.", "At a charge of +3, HSE06 leaves a force of 1.2 eV/Å, net of any in the perfect cell, on an atom, so that state might gain up to some tenths of an eV by relaxing.", "The charge +1 is stable by only 0.03 eV, which is within this method's error, so it may not be stable at all. In the study in r²SCAN, the last hole at a charge of +3 is bound hardly more deeply, if at all, than one that traps itself in the perfect crystal, which gains 0.78 eV with its self-interaction avoided. So it may belong or pass to the host, and that charge may not be stable. HSE06 often makes so wide a gap too narrow, by a few tenths of an eV or, in the widest, by over 2 eV, so levels may lie further from one edge or both than is given, and one just inside the true gap may be missed.", "The remaining notes are on the crystal's structure and ground state.", "Learned potentials relaxed some other structures of this formula and put them higher, and DFT didn't calculate them, so one may still be lower."], "on_the_method": {"known_error": "Only two deep acceptors' levels were checked, which were 0.06 and 0.13 eV deeper than measured."}}, "run_times": {"this_property": ["Our DFT code, r²SCAN single point (13 atoms, 60 k-points): 6 s on 4 vCPUs (Intel Xeon Platinum 8488C).", "Our DFT code, HSE06 single point with band energies (13 atoms, 30 k-points, bands at 6 k-points): 40 s on 16 vCPUs (AMD EPYC).", "Our DFT code, r²SCAN single point with band energies (13 atoms, 135 k-points, bands at 4 k-points): 13 s on 4 vCPUs (Intel Xeon 6975P-C).", "Our DFT code, r²SCAN DFPT Γ-point phonons, permittivity and Born charges with their ground state (13 atoms, 60 k-points, further k-points of its own for the field's response): 16 s on 16 vCPUs (AMD EPYC).", "pydefect, finite-size charge corrections, 29 runs: 2 to 3 s each on 4 vCPUs (AMD EPYC), summing to 78 s.", "Its runs, timed or not, include those on the perfect crystal, and the semilocal search for the defect's structures."]}}